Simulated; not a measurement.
{"formula": "Ba2In2Ga", "space_group": "C2/m", "property": "optical response and colour of a metal", "method": {"name": "r²SCAN", "program": "dft", "known_error": "In our tests on 21 metals, its reflectance near 633 nm missed the measured one by 4 percentage points in the median, but by 19 to 28 in copper, TiN and AuAl₂, and in an earlier test by 38 in VN."}, "notes": ["The spectrum is that of independent particles, without local fields or spin–orbit coupling. The free electrons' damping isn't calculated, but taken as 0.1 eV. The transitions between bands are smeared by 0.1 eV, and their lifetimes, which would smooth peaks and dips, are left out.", "A reflectance is a flat surface's at normal incidence, and the colour is that of its mirror reflection in daylight. They and ε are means over polarisations. The film is free-standing and has that mean ε, and the sunlight is AM1.5G. The sphere is far smaller than the wavelength, and a value for a range is a mean over photon energy.", "The lowest plasmon is taken as the first energy at which ε₁ rises through zero with an ε₂ under 2, or under 5 if that zero is sharp. The strongest peak of energy loss can lie far higher. Over 8 eV ε₁ often grazes zero, so the plasmon can be many eV wide, and another zero could have counted. Its energy hasn't been tested against measurement."], "values": {"unscreened_plasma_energy_of_free_electrons_eV": 2.17, "least_unscreened_plasma_energy_over_polarisations_eV": 1.19, "polarisation_of_plasmon_and_onset": "in the direction in which the crystal conducts best", "lowest_plasmon_eV": 9.59, "interband_onset_eV": null, "reflectance_percent": {"450 nm": 45, "550 nm": 42, "633 nm": 46, "650 nm": 47}, "permittivity_at_633_nm": {"ε1": 0.29, "ε2": 13}, "interband_ε2": {"0.5 eV": 29, "0.75 eV": 24, "1 eV": 21, "1.25 eV": 19, "1.5 eV": 19, "2 eV": 12, "3 eV": 9.8, "5 eV": 5.2}, "colour_CIELAB": {"L*": 71, "a*": 3, "b*": -2, "C*": 4}, "sunlight_absorbed_by_an_opaque_piece_percent": 52, "daylight_through_a_10_nm_film_percent": 35, "width_of_hyperbolic_range_eV": 0.0, "absorption_of_a_small_sphere_in_water_um2_per_um3": {"400 to 700 nm": 19, "700 to 1350 nm": 6.4}, "mean_interband_ε2_from_800_to_2500_nm": 22}, "structure": {"cell": {"a": 13.213, "b": 4.654, "c": 12.733, "beta": 113.44}, "sites": [["Ba", "4i", 0.1065, 0, 0.3964], ["Ba", "4i", 0.2917, 0, 0.8608], ["In", "4i", 0.0351, 0, 0.9072], ["In", "4i", 0.387, 0, 0.3794], ["Ga", "4i", 0.4431, 0, 0.1901]], "relaxed_in": "r²SCAN", "starting_structure": "a calculated one from the Alexandria database"}, "ground_state": {"method": "r²SCAN", "program": "dft", "energy_above_hull_meV_per_atom": 50, "magnetic_order": "none"}, "notes_on_the_results": {"notes": ["The free electrons' plasma energy is 2.17 eV (3.0 along b, 2.0 at 6° from c and 1.2 nearly perpendicular to the bc plane). The plasmon is given for light polarised in the direction in which the crystal conducts best. That polarisation's ε₁ first rises through zero at 0.77 eV, but with an ε₂ of 25 that is too damped to count as a plasmon. The lowest zero that is sharp, or has little loss, is the plasmon at 9.59 eV.", "For light polarised in the direction in which the crystal conducts best, the ε₂ of the transitions between bands is already over 1 at 0.3 eV, the lowest energy that is looked at, so no onset is given. A clear window, in which it stays under 1 just above the plasmon, is looked for only where the plasmon lies under 5 eV.", "At 633 nm, by axis, ε is −2.2 + 13i at 30° from c, 0.51 + 13i along b and 2.6 + 12i at 53° from a. Depending on the polarisation, the reflectance runs from 42 to 50%, a contrast of 8 points.", "The absorption of a small sphere of it in water has no strong, clear peak between 0.5 and 5 eV, but rises to 98 μm² per μm³ by 5 eV. The sphere's plasmon needs ε₁ near −3.5 and a small ε₂.", "From 2.36 eV to 4.22 eV, ε₁ is negative for one polarisation and positive for another, and that is the widest of several such stretches. But to count as hyperbolic it has to be larger in size than ε₂ in both, and no such range is 0.05 eV wide. Within that stretch it comes nearest at 3.36 eV, where ε is −4.7 + 9.5i at 4° from c and 4.0 + 7.5i nearly perpendicular to the bc plane."]}, "run_times": {"this_property": ["r²SCAN single point with independent-particle optics (10 atoms, 180 k-points, 176 bands, k·p interpolation between the k-points): 52 s on 16 vCPUs (AMD EPYC)."]}}